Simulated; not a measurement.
{"material": "amorphous SiO₂/largely crystalline HfO₂ with an oxide layer of 75% Sr and 25% Li", "family": "dipole layers between amorphous silica and largely crystalline hafnia", "design": {"dopant": "Sr", "codopant": "Li", "share": 25}, "added_cations_1e14_per_cm2": {"Li": 1.81, "Sr": 5.44}, "method": "Learned potentials made this structure. NEP89 quenched the two films, and PET-MAD relaxed them, and then, with every mass set to 25 u, melted the middle of the stack at 5000 K, held it at 3200 K for 4.5 ps, cooled it to 1400 K in 9 ps and then to 100 K, and relaxed it. r²SCAN at 500 eV (PAW, Γ point, dipole correction) then relaxed it for up to 12 steps, towards 0.12 eV/Å. Atoms tagged 0 stayed where the potentials put them, and those tagged 2 moved as one body. The undoped stacks' and crystalline oxides' values were calculated beforehand in the DFT code, with the same PAW files. A threshold shift is the vacuum step of a blank, which is the same stack with a layer of HfO₂, less this stack's.", "check_against_measurements": "This method missed its check: for six elements, differences between mean shifts were 0.32 V off, where 0.25 was allowed and predicting no change gives 0.44. That supports a large change's direction, and not its size. The other quantities are unchecked. No measured shift was compared for Li. Measured with Sr alone, in other stacks: the most negative of five caps of unknown dose (Kirsch et al., Applied Physics Letters, 2008), whose shifts were 0.25 to 0.6 V in size (Sivasubramani et al., VLSI Symposium 2007).", "limits": "There is no silicon channel, gate metal or fixed charge, and the layer was put at the interface by hand. The potentials have no explicit long-range electrostatics. PET-MAD's energies favour large dipoles more than r²SCAN's do, so it probably exaggerates differences between layers. The slab's free faces can set its gap. The melt's height is fixed by an assumed volume for each oxide, which the added thickness mostly repeats.", "note": "This is one small glass. Its step scatters from glass to glass by 0.6 to 1.2 V, depending on the layer, so only the mean of many is a prediction. A state's shares are as the DFT code divides it among the atoms, and another division would give other shares.", "zero_of_the_shifts": "The blank only adds HfO₂ to HfO₂, which should shift nothing, yet its vacuum step lies 0.26 ± 0.05 V from that of the stack with no layer, for an unknown cause. So the zero of these shifts is unsure by about that much, and those from the blank were mostly more negative than the measured ones.", "threshold_shift_of_all_cells_V": {"mean": -1.219, "standard_error": 0.075, "cells": 128, "mean_from_the_stack_with_no_layer": -0.954}, "r2SCAN": {"vacuum_step_hafnia_less_silica_eV": -0.443, "slab_gap_eV": 4.352, "highest_filled_state_shares": {"Si": 0.01, "O": 0.94, "Hf": 0.03, "Sr": 0.02, "Li": 0.01}, "lowest_empty_state_shares": {"Si": 0.0, "O": 0.4, "Hf": 0.59, "Sr": 0.0, "Li": 0.0}, "threshold_shift_V": -0.518, "largest_force_left_eV_per_angstrom": 0.111, "dopants": {"Li": {"effective_coordination_number": 2.99, "oxygen_bond_angstrom": 1.906, "share_of_its_oxygens_on_Si": 0.29, "share_of_its_oxygens_on_Hf": 0.86}, "Sr": {"effective_coordination_number": 5.37, "oxygen_bond_angstrom": 2.522, "share_of_its_oxygens_on_Si": 0.54, "share_of_its_oxygens_on_Hf": 0.65}}, "Si_O_Si_bridges": 41, "oxygens_on_one_Si": 14, "O_O_bonds": 0}, "structure_from_the_learned_potentials": {"cell_angstrom": [10.5, 10.5, 28.0], "elements": "Si O Si O O Si Si O Si O O O O Si O Si O O O O Si O Si O O Si Si Si O O O O Si O O Si O O O Si O O O Si O Si O O O O O O O Si Si O O O O O O O Si Si Si O Si O O Si O O Hf Hf Hf Hf Hf O O O Hf Hf O Hf Hf O O O O O O Hf O O O O O O Hf Hf O Hf O O O O O O Hf O O O Hf O Hf O Hf Hf O O O O O Hf O Hf O O O O O Hf Hf O Hf Hf O O O O O O O O O Sr O O Sr Sr Sr Li Sr Li Sr O O O O", "tags": "111100101001000000000101111000010101001010100010101100110001111111110011222122222111221121121212111112121112121222121121221212121221122121112122111111111111111", "positions_angstrom": [[6.953, 4.739, 8.985], [5.276, 3.182, 12.083], [2.71, 1.947, 10.448], [2.96, 7.719, 11.522], [0.617, 8.298, 5.678], [5.634, 7.336, 8.358], [4.562, 4.032, 10.969], [6.863, 6.361, 8.808], [0.192, 9.53, 12.209], [8.092, 10.269, 7.754], [0.619, 5.64, 5.813], [4.215, 9.822, 11.677], [3.835, 1.949, 5.187], [0.667, 4.243, 6.643], [4.625, 6.351, 7.532], [8.202, 0.136, 6.159], [4.425, 3.103, 7.429], [7.179, 9.641, 5.347], [0.771, 4.534, 8.242], [8.822, 2.155, 8.388], [4.677, 1.736, 8.267], [5.557, 4.241, 9.659], [8.435, 2.931, 7.021], [2.686, 9.403, 9.489], [7.947, 6.361, 11.721], [2.663, 6.163, 11.541], [1.812, 3.11, 15.044], [1.352, 7.004, 6.273], [7.817, 1.752, 6.036], [5.42, 7.312, 5.186], [9.778, 3.491, 6.321], [0.374, 9.959, 10.601], [3.579, 0.453, 5.83], [7.557, 9.645, 13.286], [2.006, 3.444, 6.211], [3.736, 8.767, 10.566], [9.753, 10.49, 5.679], [1.272, 7.04, 7.907], [4.926, 7.996, 9.697], [5.799, 8.831, 5.752], [4.934, 0.764, 13.829], [2.869, 7.014, 5.725], [2.323, 1.464, 11.91], [7.788, 0.97, 8.802], [6.238, 1.427, 8.591], [0.658, 9.84, 6.175], [8.165, 4.391, 10.033], [2.009, 0.063, 5.62], [9.925, 6.306, 9.756], [0.725, 9.852, 7.784], [8.055, 0.656, 10.315], [8.467, 0.547, 15.377], [3.978, 0.544, 7.408], [3.627, 3.347, 6.033], [0.292, 5.078, 13.233], [1.564, 1.377, 9.398], [5.976, 8.555, 7.345], [4.214, 4.76, 5.434], [7.401, 4.099, 7.544], [1.713, 5.777, 12.802], [1.531, 9.399, 13.099], [4.132, 1.48, 9.779], [8.996, 5.547, 10.863], [0.831, 5.959, 9.027], [8.412, 0.472, 13.773], [3.051, 3.537, 10.494], [1.304, 10.223, 9.28], [10.02, 4.636, 11.828], [4.566, 9.791, 5.269], [4.319, 6.324, 5.929], [9.879, 0.288, 12.946], [1.951, 5.84, 10.147], [7.066, 4.451, 21.282], [9.653, 2.698, 22.381], [4.403, 9.7, 22.374], [2.903, 4.372, 17.28], [9.656, 9.697, 22.378], [8.506, 0.951, 22.806], [5.657, 6.199, 20.798], [2.935, 6.2, 20.993], [1.819, 4.451, 21.285], [3.088, 0.213, 13.382], [4.654, 4.691, 18.082], [8.137, 0.94, 17.341], [9.652, 6.196, 22.38], [5.697, 4.453, 22.757], [9.264, 2.58, 17.13], [9.835, 4.484, 18.719], [0.447, 7.953, 22.747], [6.619, 2.456, 16.858], [1.84, 4.323, 19.069], [1.82, 7.951, 21.277], [9.539, 1.141, 19.022], [8.505, 4.451, 22.809], [4.003, 10.36, 17.996], [0.446, 4.446, 22.755], [9.824, 5.963, 14.144], [1.618, 1.04, 19.025], [8.254, 7.628, 13.435], [0.29, 2.678, 18.527], [3.107, 4.074, 15.197], [7.068, 7.946, 21.279], [6.638, 9.551, 17.009], [2.932, 2.703, 20.997], [6.673, 0.989, 19.049], [0.665, 3.679, 14.029], [8.77, 8.147, 15.282], [0.408, 2.693, 20.799], [5.538, 2.726, 18.464], [8.187, 6.197, 20.987], [3.808, 2.398, 17.406], [5.654, 2.709, 20.798], [7.07, 0.951, 21.279], [2.932, 9.701, 20.986], [0.33, 9.911, 18.73], [5.696, 0.952, 22.746], [8.111, 8.003, 17.13], [2.757, 0.572, 16.721], [8.506, 7.943, 22.806], [7.097, 7.901, 19.162], [8.182, 2.702, 20.992], [3.256, 7.954, 22.804], [9.083, 9.591, 17.852], [4.403, 2.702, 22.383], [2.277, 1.598, 14.748], [1.817, 0.95, 21.279], [9.744, 6.871, 17.428], [3.256, 0.949, 22.805], [1.236, 8.035, 19.164], [0.405, 9.702, 20.793], [5.697, 7.951, 22.75], [5.514, 9.407, 18.676], [5.895, 6.195, 18.631], [3.256, 4.454, 22.814], [4.405, 6.201, 22.383], [0.602, 6.139, 18.636], [5.655, 9.696, 20.79], [6.388, 7.143, 13.733], [6.862, 4.3, 19.179], [1.807, 6.028, 16.995], [0.412, 6.196, 20.8], [1.319, 2.993, 16.64], [0.446, 0.946, 22.753], [8.179, 9.698, 20.997], [7.831, 1.849, 13.148], [8.821, 4.767, 16.35], [4.605, 7.664, 18.413], [9.881, 8.178, 12.311], [5.575, 2.868, 14.519], [0.946, 8.026, 15.406], [5.603, 9.105, 14.855], [5.994, 6.339, 12.173], [6.083, 0.862, 11.639], [8.39, 3.352, 19.106], [9.644, 2.116, 11.3], [3.229, 9.741, 15.245], [4.176, 5.512, 11.595], [6.967, 6.303, 16.959], [1.106, 10.008, 16.887]]}, "structure_after_r2SCAN": {"cell_angstrom": [10.5, 10.5, 28.0], "elements": "Si O Si O O Si Si O Si O O O O Si O Si O O O O Si O Si O O Si Si Si O O O O Si O O Si O O O Si O O O Si O Si O O O O O O O Si Si O O O O O O O Si Si Si O Si O O Si O O Hf Hf Hf Hf Hf O O O Hf Hf O Hf Hf O O O O O O Hf O O O O O O Hf Hf O Hf O O O O O O Hf O O O Hf O Hf O Hf Hf O O O O O Hf O Hf O O O O O Hf Hf O Hf Hf O O O O O O O O O Sr O O Sr Sr Sr Li Sr Li Sr O O O O", "tags": "111100101001000000000101111000010101001010100010101100110001111111110011222122222111221121121212111112121112121222121121221212121221122121112122111111111111111", "positions_angstrom": [[6.952, 4.743, 8.975], [5.279, 3.238, 12.03], [2.711, 2.005, 10.387], [2.952, 7.773, 11.432], [0.617, 8.298, 5.678], [5.634, 7.336, 8.358], [4.558, 4.081, 10.921], [6.863, 6.361, 8.808], [0.229, 9.574, 12.09], [8.092, 10.269, 7.754], [0.619, 5.64, 5.813], [4.269, 9.853, 11.621], [3.835, 1.949, 5.187], [0.667, 4.243, 6.643], [4.625, 6.351, 7.532], [8.202, 0.136, 6.159], [4.425, 3.103, 7.429], [7.179, 9.641, 5.347], [0.771, 4.534, 8.242], [8.822, 2.155, 8.388], [4.677, 1.736, 8.267], [5.547, 4.251, 9.61], [8.435, 2.931, 7.021], [2.745, 9.466, 9.424], [7.949, 6.38, 11.667], [2.674, 6.22, 11.489], [1.935, 3.177, 14.851], [1.352, 7.004, 6.273], [7.817, 1.752, 6.036], [5.42, 7.312, 5.186], [9.778, 3.491, 6.321], [0.414, 10.031, 10.506], [3.579, 0.453, 5.83], [7.609, 9.741, 13.221], [2.006, 3.444, 6.211], [3.764, 8.815, 10.513], [9.753, 10.49, 5.679], [1.272, 7.04, 7.907], [4.946, 8.014, 9.679], [5.799, 8.831, 5.752], [4.976, 0.847, 13.756], [2.869, 7.014, 5.725], [2.298, 1.502, 11.826], [7.788, 0.97, 8.802], [6.238, 1.427, 8.591], [0.658, 9.84, 6.175], [8.161, 4.386, 10.017], [2.009, 0.063, 5.62], [9.877, 6.324, 9.665], [0.725, 9.852, 7.784], [8.08, 0.651, 10.304], [8.737, 0.653, 15.235], [3.978, 0.544, 7.408], [3.627, 3.347, 6.033], [0.328, 5.119, 13.123], [1.612, 1.433, 9.29], [5.976, 8.555, 7.345], [4.214, 4.76, 5.434], [7.401, 4.099, 7.544], [1.742, 5.865, 12.767], [1.568, 9.432, 12.969], [4.146, 1.512, 9.778], [8.992, 5.571, 10.806], [0.809, 5.965, 9.012], [8.515, 0.552, 13.658], [3.057, 3.589, 10.425], [1.359, 10.28, 9.223], [10.076, 4.685, 11.713], [4.566, 9.791, 5.269], [4.319, 6.324, 5.929], [9.937, 0.345, 12.791], [1.913, 5.851, 10.14], [7.375, 4.559, 21.024], [9.962, 2.806, 22.123], [4.712, 9.808, 22.116], [3.141, 4.487, 17.015], [9.964, 9.805, 22.12], [8.816, 1.059, 22.548], [5.966, 6.307, 20.54], [3.244, 6.308, 20.735], [2.128, 4.559, 21.027], [3.144, 0.245, 13.288], [4.937, 4.807, 17.718], [8.389, 1.024, 17.178], [9.962, 6.304, 22.122], [6.006, 4.562, 22.499], [9.454, 2.711, 17.016], [10.113, 4.612, 18.529], [0.756, 8.061, 22.489], [6.849, 2.542, 16.632], [2.14, 4.444, 18.818], [2.129, 8.059, 21.019], [9.844, 1.214, 18.834], [8.814, 4.559, 22.551], [4.32, 10.473, 17.669], [0.755, 4.554, 22.497], [9.829, 5.974, 14.012], [1.932, 1.128, 18.689], [8.314, 7.728, 13.319], [0.535, 2.796, 18.336], [3.24, 4.131, 14.917], [7.378, 8.054, 21.021], [6.905, 9.664, 16.784], [3.241, 2.811, 20.739], [6.941, 1.101, 18.817], [0.738, 3.717, 13.879], [9.046, 8.284, 15.065], [0.717, 2.801, 20.541], [5.787, 2.843, 18.218], [8.496, 6.305, 20.729], [4.037, 2.522, 17.147], [5.963, 2.817, 20.539], [7.379, 1.059, 21.021], [3.241, 9.809, 20.727], [0.566, 9.991, 18.493], [6.005, 1.06, 22.488], [8.367, 8.112, 16.896], [2.908, 0.711, 16.596], [8.815, 8.052, 22.548], [7.357, 7.997, 18.91], [8.491, 2.81, 20.734], [3.565, 8.062, 22.546], [9.297, 9.671, 17.704], [4.712, 2.81, 22.125], [2.346, 1.647, 14.608], [2.126, 1.058, 21.021], [9.999, 6.982, 17.211], [3.565, 1.057, 22.546], [1.534, 8.138, 18.911], [0.714, 9.81, 20.535], [6.006, 8.059, 22.492], [5.782, 9.51, 18.439], [6.147, 6.301, 18.373], [3.565, 4.562, 22.556], [4.714, 6.309, 22.125], [0.884, 6.257, 18.388], [5.964, 9.804, 20.532], [6.469, 7.227, 13.7], [7.116, 4.412, 18.91], [2.066, 6.142, 16.731], [0.721, 6.304, 20.542], [1.502, 3.129, 16.452], [0.755, 1.054, 22.495], [8.488, 9.806, 20.739], [7.915, 1.924, 13.04], [9.012, 4.854, 16.179], [4.872, 7.782, 18.131], [9.902, 8.225, 12.113], [5.659, 2.954, 14.445], [1.172, 8.128, 15.224], [5.635, 9.172, 14.8], [6.028, 6.389, 12.168], [6.124, 0.923, 11.616], [8.644, 3.478, 18.825], [9.688, 2.173, 11.191], [3.282, 9.764, 15.077], [4.183, 5.571, 11.526], [7.22, 6.423, 16.712], [1.259, 10.118, 16.651]]}, "run_times": ["melt and quench of 2 cells with the learned potential PET-MAD, 64 runs (159 atoms): 2,457 to 6,247 s each on 4 vCPUs (AMD EPYC, Intel Xeon).", "r²SCAN relaxation, 128 runs (159 atoms): 148 to 805 s each on 16 vCPUs (AMD EPYC, Intel Xeon).", "HSE06 single point, 4 runs (159 atoms): 485 to 818 s each on 16 vCPUs (AMD EPYC, Intel Xeon)."]}